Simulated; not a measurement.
{"formula": "Sc4CoIr2", "space_group": "R-3m", "property": "magnetocrystalline anisotropy and orbital moments", "method": {"name": "r²SCAN with spin–orbit coupling, in the projected form, by second variation, summed by tetrahedra", "program": "dft", "known_error": "On 20 ferromagnetic metals in our tests, given their measured structures and orders, it had the measured easy direction for 16 and the anisotropy constant within a factor of two for 10, but another order can reverse its sign. r²SCAN has no unique form for spins that can tilt. On 60 random magnets with small cells, in the DFT code but with smearing, older PAW data and coarser k-meshes, the spin–orbit part in its multicollinear form, which we trust less, differed from the projected form's by a median of 21%, and had the other sign for 6. In the projected form, second variation came within 10% of self-consistent runs for 56 of the 58 of those that had both."}, "notes": ["With so heavy an element, second variation can be a third off a self-consistent result.", "The anisotropy is for 0 K, and includes the dipolar energy. We haven't tested the orbital moments against measurements.", "The remaining notes are on the crystal's structure and ground state.", "r²SCAN puts the magnetic metals Cr, Fe and Co too low in energy beside many of their compounds, so one that has been made can seem unstable, most of all where that element is among its competing phases.", "r²SCAN can give a metal moments that are too large, or that the real one lacks, and can choose the wrong order."], "caution": "The crystal's structure or ground state is in some doubt; see the notes after the results.", "values": {"anisotropy_constant_MJ_per_m3": 1.94, "anisotropy_energy_meV_per_magnetic_atom": 1.6, "easy_axis": "a", "hard_axis": "[0.50 1 −0.13]", "direction_is_clear_of_the_k_point_error": true, "orbital_moments_μB": {"spins along a": {"Co": 0.06, "Ir": 0.008}, "spins along [241]": {"Co": 0.057, "Ir": 0.007}}}, "structure": {"cell": {"a": 4.502, "c": 21.918}, "sites": [["Sc", "6c", 0, 0, 0.126], ["Sc", "6c", 0, 0, 0.3768], ["Co", "3a", 0, 0, 0], ["Ir", "6c", 0, 0, 0.252]], "relaxed_in": "r²SCAN", "starting_structure": "a calculated one from the Alexandria database"}, "ground_state": {"method": "r²SCAN", "program": "dft", "energy_above_hull_meV_per_atom": 50, "magnetic_order": "antiferromagnetic"}, "notes_on_the_results": {"notes": ["In the calculated order, spins are opposed in 2/3 of the Co–Co pairs at 4.50 Å. The real crystal's pattern can be another.", "Spin–orbit coupling is added to the collinear state by second variation. In r²SCAN the spin moments within atomic spheres are Co ±1.28, Ir ±0.05 μB.", "The easiest direction is a. Spins along [241] cost 1.55 meV per magnetic atom more, and along [0.50 1 −0.13], the hardest, 19.95. The barrier between the first two is K = 1.94 MJ/m³, to within about 0.19 from the k-points and how they are summed. The order has less symmetry than the crystal, and this is for the domain whose spins are reversed by the shortest step along [110] and kept by that along a.", "In meV per magnetic atom, the energy along [241] less that along a is made of +1.86 from spin–orbit coupling in second variation with smearing, −0.30 from removing the smearing and +0.00 from the dipolar fields between the atoms (without a sample's shape). Half the change in each element's spin–orbit energy is Sc −0.03, Co +0.07, Ir +1.39. That splits what two elements cause together equally between them, and would add up to the first part if second order were exact.", "Orbital moments are means over a site's atoms, projected on orthogonalised (Löwdin) atomic orbitals, in second variation, and positive where parallel to the atom's spin.", "The dipolar part is summed over the spin density of the run without spin–orbit coupling. It leaves out each atom's field on itself, taking an atom to be all the points that lie nearest to it.", "In its projected form, r²SCAN sees the spin density only along the direction that is being tested, so a tilt of the spins away from that direction has no exchange field.", "The finest k-mesh has 4,050 points. The directions' energies are summed on it by tetrahedra, which have no smearing but converge more slowly with the k-mesh. The density, the spin and orbital moments and the elements' shares have a Gaussian smearing of 0.1 eV. The PAW data and the cutoff, of 627 eV, are the defaults of the DFT code.", "The remaining notes are on the crystal's structure and ground state.", "In its magnetic order, a distortion strains the crystal by up to 0.5%, which is averaged out in the structure that is given.", "Spin–orbit coupling takes the ground state's density of states at the Fermi level from 0.56 to 0.67 per eV per atom."]}, "run_times": {"this_property": ["r²SCAN single point (14 atoms, 150 k-points, spin-polarised): 92 s on 8 vCPUs (Intel Xeon).", "NumPy and SciPy, dipolar sum over the spin density: 4 s on 8 vCPUs (Intel Xeon).", "r²SCAN single point with force-theorem magnetic anisotropy, continued from the converged state, 2 runs (14 atoms, 150 k-points, spin-polarised): 6.2 min (1,200-point k-mesh for the non-self-consistent bands) and 17 min (4,050-point k-mesh for the non-self-consistent bands) on 8 vCPUs (Intel Xeon).", "Together these used 3.3 vCPU-hours."]}}